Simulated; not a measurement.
{"formula": "Cs2Pb2TeS2", "space_group": "C2/m", "property": "spin–orbit splittings at the band edges", "method": {"name": "r²SCAN with spin–orbit coupling", "program": "dft", "known_error": "In our tests on 11 semiconductors with no atom heavier than tellurium, r²SCAN's split-off energies were typically 5% under the measured ones (in Carrier and Wei, arXiv:cond-mat/0403409), while its gaps are usually too narrow, and its spin splittings have had only one test against measurement (Sakano et al., arXiv:1205.3005)."}, "notes": ["The bands, and so the gap, were made self-consistent with spin–orbit coupling, with no atom moved.", "The crystal has an inversion, which with time reversal keeps every level twofold, so no band's spins are split.", "Coordinates of k are in the reciprocal axes of the conventional cell.", "The remaining notes are on the crystal's structure and ground state.", "Without spin–orbit coupling, the gap in r²SCAN+rVV10 of a compound of Pb, Bi or Po can be far wider than the real one, as it is in PbTe and Bi₂Te₃.", "With spin–orbit coupling a gap in r²SCAN+rVV10 is usually too narrow, so it needn't be nearer the real one than the gap without."], "values": {"r²SCAN_gap_without_the_coupling_eV": 1.29, "r²SCAN_gap_with_the_coupling_eV": 0.93, "valence_top_at": "near k = (0, 0.38, 0.5)", "conduction_bottom_at": "zone-boundary point k = (1, 0, 0)", "valence_spin_splitting_meV": 0, "valence_spin_splitting_coefficient_α_eV_Å": 0, "conduction_spin_splitting_meV": 0, "conduction_spin_splitting_coefficient_α_eV_Å": 0}, "structure": {"cell": {"a": 15.12, "b": 4.694, "c": 9.334, "beta": 119.41}, "sites": [["Cs", "4i", 0.4545, 0, 0.2667], ["Pb", "4i", 0.2149, 0, 0.3114], ["Te", "2a", 0, 0, 0], ["S", "4i", 0.1529, 0, 0.5312]], "relaxed_in": "r²SCAN+rVV10", "starting_structure": "a calculated one from the Alexandria database"}, "ground_state": {"method": "r²SCAN+rVV10", "program": "dft", "energy_above_hull_meV_per_atom": 96, "magnetic_order": "none"}, "notes_on_the_results": {"notes": ["Without the coupling, the conduction edge at the zone-boundary point k = (1, 0, 0) has three levels within 1.38 eV. With it, the second pair of levels there lies 1.29 eV higher than the first, and the third 1.80 eV higher. The closest fit to one threefold level has a split-off energy of 1.02 eV. That doesn't count as a value, since levels so far apart may be unrelated, and fit by chance.", "Without the coupling, the valence edge isn't a threefold level that lies clear of the other bands, so it gets no split-off energy."]}, "run_times": {"this_property": ["r²SCAN single point, 2 runs (7 atoms): 6 s (36 k-points) and 11 s (144 k-points) on 4 vCPUs (Intel Xeon).", "r²SCAN single point with band energies, 3 runs (7 atoms, 36 k-points): from 7 s (bands at 15 k-points) to 13 s (bands at 86 k-points) on 4 vCPUs (Intel Xeon), summing to 28 s.", "r²SCAN+SOC single point with band energies (7 atoms, 36 k-points, with a search for the band edges over many further k-points): 16 s on 16 vCPUs (Intel Xeon).", "Together these used 7.3 vCPU-minutes."]}}